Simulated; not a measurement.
{"formula": "CdMn2TiO6", "space_group": "R3", "property": "magnetocrystalline anisotropy and orbital moments", "method": {"name": "r²SCAN with spin–orbit coupling, in the projected form, by second variation, without the spins' canting", "program": "dft", "known_error": "On insulators with first-row d³ or high-spin d⁵ ions in our tests, it missed the measured anisotropy by up to 0.35 meV per magnetic atom. On eight of those in the DFT code, second variation missed by up to 0.13 meV, which was half of that crystal's measured value, and gave the wrong sign for one with a tiny anisotropy. r²SCAN has no unique form for spins that can tilt. On 60 random magnets with small cells, in the DFT code but with older PAW data and coarser k-meshes, the spin–orbit part in its multicollinear form, which we trust less, differed from the projected form's by a median of 21%, and had the other sign for 6."}, "notes": ["The anisotropy is for 0 K, and includes the dipolar energy. We haven't tested the orbital moments against measurements.", "An element's sites are numbered as they come in the structure.", "The remaining notes are on the crystal's structure and ground state.", "In our tests on oxides, the gap in r²SCAN with a U missed measured ones by 0.5 eV on average, and was about as often too wide as too narrow.", "r²SCAN+U can choose the wrong magnetic order, or give one to a crystal that really has none."], "caution": "Some of these results are doubtful; see the notes after them.", "values": {"anisotropy_constant_MJ_per_m3": 0.015, "anisotropy_energy_meV_per_magnetic_atom": 0.0053, "easy_axis": "c", "direction_is_clear_of_the_known_error": false, "spin_magnetisation_T": 0.85, "orbital_moments_μB": {"spins along c": {"Mn1": -0.015}, "spins along a": {"Mn1": -0.014}}}, "structure": {"cell": {"a": 5.144, "c": 14.407}, "sites": [["Cd", "3a", 0, 0, 0], ["Mn", "3a", 0, 0, 0.2126], ["Mn", "3a", 0, 0, 0.7272], ["Ti", "3a", 0, 0, 0.5211], ["O", "9b", 0.0138, 0.6998, 0.1309], ["O", "9b", 0.072, 0.3439, 0.2814]], "relaxed_in": "r²SCAN+U (U = 1.7 eV on Mn and 1.4 eV on Ti)", "starting_structure": "a calculated one from the Alexandria database"}, "ground_state": {"method": "r²SCAN+U", "program": "dft", "energy_above_hull_meV_per_atom": 28, "magnetic_order": "ferromagnetic"}, "notes_on_the_results": {"notes": ["Spin–orbit coupling is added to the collinear state by second variation. In r²SCAN the spin moments within atomic spheres are Mn1 2.75, Mn2 4.03, Ti 0.07 μB. This calculation leaves out the U, so its moments and gap differ from the ground state's. Without spin–orbit coupling, and on a rough k-mesh, the gap is about 0.9 eV.", "The easy axis comes out as c. Spins at right angles to it, along a, cost 0.0053 meV per magnetic atom more, so K = 0.0154 MJ/m³, to within about 0.0015 from the k-points and their smearing. K is less than semilocal functionals usually miss by in an insulator, so which direction is easier isn't settled.", "In meV per magnetic atom, the energy along a less that along c is made of +0.0031 from spin–orbit coupling in second variation and +0.0021 from the dipolar fields between the atoms (without a sample's shape). Half the change in each element's spin–orbit energy is Cd −0.0005, Mn +0.0056, Ti −0.0013, O −0.0004. That splits what two elements cause together equally between them, and would add up to the first part if second order were exact.", "Orbital moments are means over a site's atoms, projected on orthogonalised (Löwdin) atomic orbitals, in second variation, and positive where parallel to the atom's spin.", "The anisotropy field 2|K|/M would be 0.046 T and the hardness 0.16, but no field, magnetic hardness or energy product is given as a value, since K's sign isn't settled.", "The dipolar part is summed over the spin density of the run without spin–orbit coupling. It leaves out each atom's field on itself, taking an atom to be all the points that lie nearest to it. With touching spheres as the atoms, it would be +0.0020 meV per magnetic atom, in place of +0.0021.", "In its projected form, r²SCAN sees the spin density only along the direction that is being tested, so a tilt of the spins away from that direction has no exchange field. Symmetry lets the spins cant when they lie along some of these directions. The projected form leaves out the energy of that canting, which can exceed the whole anisotropy, and reverse its sign. Second variation in the multicollinear form, which includes canting but can also give an ion a false anisotropy, above all one of spin ½, would make the whole energy along a less that along c −0.0374 meV per magnetic atom, in place of +0.0053, and a the easiest direction.", "The finest k-mesh has 1,568 points, with a smearing of 0.05 eV. The directions are compared by their free energies at that smearing. The PAW data and the cutoff, of 594 eV, are the defaults of the DFT code.", "The remaining notes are on the crystal's structure and ground state.", "The gap depends on the magnetic order: on the k-points of the final runs in r²SCAN+U, an order with opposed spins at +2.7 meV per Mn has a gap about 0.4 eV wider than the given order's."]}, "run_times": {"this_property": ["r²SCAN single point, 2 runs (10 atoms, spin-polarised): 12 s (98 k-points) and 16 s (196 k-points) on 4 vCPUs (Intel Xeon).", "NumPy and SciPy, dipolar sum over the spin density: 5 s on 4 vCPUs (Intel Xeon).", "r²SCAN single point with force-theorem magnetic anisotropy, continued from the converged state, 2 runs (10 atoms, 196 k-points, 1,568-point k-mesh for the non-self-consistent bands, spin-polarised): 3.3 to 4.6 min each on 4 vCPUs (Intel Xeon).", "Together these used 34 vCPU-minutes."]}}